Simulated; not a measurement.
{"formula": "Mn3OF5", "space_group": "C2/m", "property": "band gap and magnetic moments under pressure", "method": {"name": "r²SCAN+U (U = 1.7 eV on Mn), from cells of slightly less and more volume with the shape and atoms relaxed, at 0 K", "program": "dft", "known_error": "In our tests of r²SCAN on nine mostly stiff crystals without moments, the gap's dE/d ln V was on average 1.0 eV from the measured one and its dE/dP 7 meV per GPa, though a soft crystal's error per GPa can be many times that, and those tests say nothing of a magnet's slopes."}, "notes": ["The remaining notes are on the crystal's structure and ground state.", "In our tests on five chlorides and bromides, the gap in r²SCAN with a U was up to 1.5 eV too narrow. We have tested no fluoride, whose gap may be several eV too narrow.", "r²SCAN+U can choose the wrong magnetic order, or give one to a crystal that really has none."], "caution": "Some of these results are doubtful; see the notes after them.", "values": {"gap_slope_with_pressure_meV_per_GPa": -0.3, "gap_slope_with_log_volume_eV": 0.04, "least_direct_gap_slope_with_log_volume_eV": -0.56, "log_moment_slope_with_log_volume": 0.13, "hydrostatic_bulk_modulus_GPa": 109}, "structure": {"cell": {"a": 9.346, "b": 6.917, "c": 7.208, "beta": 109.7}, "sites": [["Mn", "2a", 0, 0, 0], ["Mn", "2c", 0, 0, 0.5], ["Mn", "4i", 0.3097, 0, 0.355], ["Mn", "4i", 0.3374, 0, 0.8349], ["O", "4i", 0.077, 0, 0.2843], ["F", "4g", 0, 0.2957, 0], ["F", "4i", 0.2273, 0, 0.0379], ["F", "4i", 0.4593, 0, 0.647], ["F", "8j", 0.1721, 0.1916, 0.6463]], "relaxed_in": "r²SCAN+U (U = 1.7 eV on Mn)", "starting_structure": "a calculated one from the Materials Project"}, "ground_state": {"method": "r²SCAN+U", "program": "dft", "energy_above_hull_meV_per_atom": 40, "band_gap_eV": 0.63, "magnetic_order": "ferrimagnetic"}, "notes_on_the_results": {"notes": ["With 2% less and more volume (steps of 0.02 in ln V), and the shape and atoms relaxed, in the same magnetic order, the pressure changes by +2.29 and −2.07 GPa, which is a bulk modulus of 109 GPa. Each 1% of volume changes a by 0.25%, b by 0.49% and c by 0.31%, and the angles too.", "The r²SCAN+U gap changes by +1 meV when squeezed and by +3 meV when stretched, so dE/d ln V is 0.04 eV and dE/dP is −0.3 meV per GPa. The two sides differ, so that slope is rough.", "The least direct gap changes by +13 meV when squeezed and by −9 meV when stretched, so its dE/d ln V is −0.56 eV and its dE/dP is 5.2 meV per GPa.", "The integral of the spin density's size, which is 1.55 μB per atom, changes by −0.26% when squeezed and by +0.26% when stretched, so d ln m/d ln V is 0.13. The net moment doesn't change.", "A slope of under 1 eV in the volume is within the method's error, so even its sign is unsure.", "The remaining notes are on the crystal's structure and ground state.", "Another structure of this formula, one from the Materials Project in space group C2/m too but with its atoms arranged differently, lies 18 meV per atom below the crystal."]}, "run_times": {"this_property": ["r²SCAN+U relaxation in a fixed cell, 7 runs (18 atoms, 192 k-points, spin-polarised): from 15 s (2 steps) to 46 s (6 steps) on 16 vCPUs (AMD EPYC), summing to 3.3 min.", "r²SCAN+U single point with band energies, 3 runs (18 atoms, 192 k-points, spin-polarised): from 16 s (bands at 56 k-points) to 34 s (bands at 54 k-points) on 16 vCPUs, summing to 67 s.", "Together these used 71 vCPU-minutes."]}}